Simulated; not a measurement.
{"formula": "Cu2TiIn", "space_group": "Fm-3m", "property": "surface energy and work function", "of": {"face": "(1 1 1)", "termination": "half a plane of In, with Cu at 0.90 Å beneath it as cut"}, "method": {"name": "r²SCAN on a slab", "program": "dft", "known_error": "In our r²SCAN tests, work functions were 0.2 eV too low on average and up to 0.7 (37 faces of 16 crystals), and five elements' mean surface energies within 21% of measurement; compounds' are untested."}, "notes": ["The surface stress is rough: in our test on one face of a metal, it went from 0.8 to 1.9 N/m with the mesh and the thickness.", "The cut leaves half of one plane on each side, and a face that ends in a whole plane can have very different values.", "The cut breaks 24.0 Cu–In (2.68 Å), 18.0 Cu–Cu (3.10 Å), 18.0 Ti–In (3.10 Å) and 12.0 Cu–Ti (2.68 Å) bonds per nm², for the two new faces together.", "The slab is bare and stoichiometric. A learned potential (PET-OMat) chose its cut and starting positions, from which r²SCAN relaxed it. A reconstruction may have been missed, and no other thickness was tried."], "structure": {"cell": {"a": 6.198}, "sites": [["Cu", "8c", 0.25, 0.25, 0.25], ["Ti", "4a", 0, 0, 0], ["In", "4b", 0.5, 0.5, 0.5]], "relaxed_in": "r²SCAN", "starting_structure": "a measured one from the Crystallography Open Database", "slab": {"atoms": 32, "thickness_A": 14.3, "surface_cell": {"a": 4.38, "b": 7.59, "gamma": 90.0}}}, "values": {"surface_energy_J_per_m2": 1.65, "work_function_eV": 4.59, "tensile_surface_stress_averaged_over_directions_N_per_m": 2.6, "outer_atoms_move_out_from_slab_middle_A": {"In": -0.18}}, "ground_state": {"method": "r²SCAN", "program": "dft", "energy_above_hull_meV_per_atom": 3, "magnetic_order": "none"}, "notes_on_the_results": {"notes": ["Another cut of this face gives 1.75 J/m², as the mean of its two sides."]}, "run_times": {"this_property": ["The learned potential PET-OMat, first guess at the structure, which DFT may not use (4 atoms): 8 s on 4 vCPUs (Intel Xeon).", "The learned potential PET-OMat, screening and relaxations of candidate slabs, 3 runs (at most 112 atoms): from 24 s (1 face) to 1.8 min (8 faces) on 16 vCPUs (AMD EPYC), summing to 2.7 min.", "r²SCAN relaxation in a fixed cell, 5 runs (cell with vacuum): from 19 s (16 atoms, 81 k-points, 6 steps) to 62 s (32 atoms, 45 k-points, 5 steps) on 16 vCPUs, summing to 3.1 min.", "r²SCAN single point, 6 runs: from 26 s (4 atoms, 3,211 k-points) to 2.0 min (8 atoms, 1,976 k-points) on 4 vCPUs, summing to 6.8 min.", "r²SCAN single point (32 atoms, 104 k-points, cell with vacuum): 4 s on one H100 GPU.", "r²SCAN single point, 3 runs: from 25 s (20 atoms, 169 k-points, cell with vacuum) to 59 s (40 atoms, 91 k-points, cell with vacuum) on 16 vCPUs (AMD EPYC), summing to 2.0 min.", "Together these used 2.5 vCPU-hours and 4 s of an H100.", "These runs were for 5 cuts of its faces together."]}}